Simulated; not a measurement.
{"film": "amorphous InGaZnO₄ of low density (5.53 g/cm³)", "defect": "one added F", "series": "Added F atoms in amorphous InGaZnO₄ of low density (5.53 g/cm³), from site to site", "method": "Plane-wave PAW DFT in our DFT code, at the one k-point (¼, ¼, ¼) and at the film's own fixed lattice. r²SCAN found the structures, with the middle of a smooth cutoff at 330 eV in the searches and then at 540 eV. HSE06, DD-PBE0 and HISS are single points at those structures, at 510 eV. DD-PBE0 has 1/ε∞ = 0.292 of exact exchange, by the film's calculated ε∞, and HISS is a double range-separated hybrid. An even number of electrons was relaxed without spin, and then tested for a lower magnetic state in r²SCAN, but not in the hybrids. \"HSE06, relaxed\" is no single point, but has each structure converged again in HSE06. At each charge DFT relaxed starting structures about the site. Where a first round of those gave a form of the wanted sort, with an even number of electrons, a learned potential proposed more. The lowest form of that sort was taken, which needn't be the lowest in the cell. Where hops were searched, it then settled, step by step, into any lower minimum that it reaches with its charge kept, either over less than 0.2 eV or, if that minimum is no hop away, by a way no higher than its lowest hop. The film wasn't annealed about it. Only the ion F⁻ was searched, between the film's atoms or in the place of an O that it pushes out. The first starts lay within about 3.5 Å of the chosen O, and were followed wherever they relaxed to. A formation energy has the Fermi level at the same method's conduction edge, counts F from ½F₂ at rest, and has Kumagai and Oba's correction for a charge's images. The edges are from a 2×2×2 mesh through Γ. Electrons that spread over more than a quarter of the atoms are the band's, and give no value. Atoms' charges and spins, lengths and harmonic wavenumbers are r²SCAN's, the last with all but the defect's own atoms held. A free energy adds the ideal gases, those atoms' modes and an O₂'s spin states, less the chosen O's three modes for each O of the film that those atoms include or replace, and no other change in the film's vibrations or edges. To see whether the glass itself had relaxed, each of r²SCAN's forms was undone and relaxed, which can miss a gain. A form one hop away wasn't, and may include one. It's the end of a hop that was recorded, and others may end lower. In, Ga and Zn count as bonded to O, F or N within 2.65, 2.35 and 2.5 Å, and to Cl within 0.35 more. Two anions are bonded within 2.1 Å, or 2.3 with Cl. A metal's count of O leaves out an added O₂. Its bond to O is broken or made if it passes that length by 0.15 Å on both sides. Coordinates are in Å from the middle of the defect's anions, or from the O that has most of a lone hole, as are a form's distances to the chosen site and to other forms. The film's change leaves out any atom that is added or taken out, with its bonds.", "film's_making": "The film is modelled by 8 cubic, periodic and stoichiometric cells of 168 atoms, with no surface and no hydrogen of their own. A learned potential cooled each from a melt, at 10 K/ps from 1,900 to 700 K, in a swollen box that it then released, which left it less dense, with wider voids. r²SCAN relaxed the cells to zero pressure, though a cube keeps a shear stress of about 1 GPa, and aged them: it put a vacancy (neutral, and +2) or a proton at each O, or a hydride beside each metal atom, relaxed, undid that and relaxed again, and kept any form that was over 0.04 eV lower with no O–O or metal–metal bond. A wider search can still find lower ones. A sputtered or ALD film isn't made so, and its structure may differ.", "known_errors": "At 30 sites of ten such defects in three compositions, r²SCAN's search was repeated with up to twice the starts and other random shakes. Of their 55 forms, 51 kept their energy within 0.05 eV. The other four differed by 0.3 to 0.5 eV (20 to 35% of r²SCAN's mean gap), two each way, so a search can miss a lower form. In cells four times as large, relaxed again in r²SCAN at the lower cutoff and with no new search, 55 formation energies moved by 0.13 eV, and 39 levels by 0.12 (root mean squares; both about 9% of that gap). Those of charged added O, of two holes and of two trapped electrons moved by up to 0.5. At the same structures, 16 r²SCAN levels differed in VASP by 0.04 eV, and 47 formation energies by 0.08 (root mean squares; 3 and 6% of that gap).", "lab_check": "No energy or level of this defect in an amorphous film was compared with a measurement, so those and their trends with composition are unchecked. In crystals, the enthalpies of making ZnF₂ and GaF₃ from their metals' oxides and F₂, with O₂ given off, were compared with measured ones, at 298 K and with r²SCAN's harmonic modes. HSE06's were 2.5% off (0.05 eV for each F; a root mean square), within our bar of 0.2 eV, r²SCAN's and DD-PBE0's 3%, and HISS's 6%. HSE06's gap of amorphous InGaZnO₄ is 21% under measured ones, and DD-PBE0's and HISS's are 8 to 9% over.", "cell": {"atoms": "In24 Ga24 Zn24 O96", "side_Å": 12.94, "film's_density_g/cm³": 5.53}, "site": "cell 2, site 166, an O that was chosen at random, apart from its cell's others", "cell's_gap_eV": {"r²SCAN": 1.25, "HSE06": 2.41, "DD-PBE0": 3.51, "HISS": 3.3, "HSE06, relaxed": 2.49}, "calculated_static_permittivity_in_the_correction": 11.0, "charges": [{"charge": "−1", "starting_structures": "45", "it_is": "a fluoride ion", "its_anions": [{"atom": "F", "its_metals_(and_how_many_O_each_has)": "Ga at 2.01 Å (4 O), In at 2.26 Å (5 O)", "Bader_charge_e": -0.81}], "from_the_chosen_site_Å": 2.92, "film's_change": {"furthest_move": "Zn by 0.73 Å", "move_over_0.5_Å": "1 Zn", "bonds_broken": "1 Zn–O", "bonds_made": "1 Zn–O"}, "atoms_within_3.5_Å_xyz": "F 0.00 0.00 0.00; Ga 0.91 -0.61 1.68; In 0.46 -0.11 -2.21; O 0.54 1.26 2.10; O 0.79 -2.31 0.74; Zn -1.34 1.31 1.93; O -0.21 -2.10 -1.79; O -2.58 1.19 0.38; O -1.85 0.39 -2.23; O 0.38 2.01 -2.13; Ga -0.84 -2.88 -0.16; Zn 2.42 -1.79 -0.30; In -1.57 2.34 -1.13; O 2.73 -0.68 1.29; O 2.31 2.07 0.02; O -2.48 -1.97 0.35; O 2.53 -0.71 -1.90; Ga 1.07 2.90 1.12; In -3.24 -0.36 -0.83; O -0.58 3.35 0.45", "its_own_atoms'_wavenumbers_cm⁻¹": [357, 279, 174], "formation_energy_eV": {"r²SCAN": -3.38, "HSE06": -3.31, "DD-PBE0": -3.83, "HISS": -3.96, "HSE06, relaxed": -3.34}, "of_which_the_images'_correction_in_r²SCAN_eV": 0.12, "to_add_for_a_free_energy_eV": {"against": "1 bar of F₂", "100 °C": 0.32, "250 °C": 0.44}}], "note_on_the_runs": "A run of rough relaxations has up to four, with the time of all and the steps of the longest.", "run_times": ["rough r²SCAN relaxations of a search, in our DFT code, 13 runs (168 to 169 atoms): 71 to 1,919 s each on 4 vCPUs (AMD EPYC, Intel Xeon).", "relaxations with a learned potential, and not DFT (169 atoms): 7 s on one shared H100.", "r²SCAN relaxation and single point, in our DFT code, 3 runs (168 to 169 atoms): 212 to 222 s each on 8 vCPUs (AMD EPYC).", "single points in HSE06, DD-PBE0, HISS, with the search for lower states, in our DFT code (169 atoms): 54 s on one H100.", "HSE06 relaxation and single point, in our DFT code (169 atoms): 35 s on one H100.", "r²SCAN force constants by finite differences, in our DFT code, 2 runs (168 to 169 atoms): 294 to 307 s each on 8 vCPUs (AMD EPYC, Intel Xeon).", "the molecule F₂ in each method, with its modes, in our DFT code (2 atoms): 455 s on 8 vCPUs (Intel Xeon).", "rough r²SCAN relaxations of a search, in our DFT code (168 atoms): 52 s on 8 vCPUs (Intel Xeon).", "single points in HSE06, DD-PBE0, HISS, with the search for lower states, in our DFT code (168 atoms): 53 s on one H200.", "HSE06 relaxation and single point, in our DFT code (168 atoms): 19 s on one H200.", "single points in r²SCAN, HSE06, DD-PBE0, HISS, with the search for lower states, in our DFT code (168 atoms): 119 s on one H200.", "single points in HSE06, with the search for lower states, in our DFT code (168 atoms): 36 s on one H200."]}